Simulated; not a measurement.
{"formula": "CsPaCl6", "space_group": "F-43m", "property": "orbital make-up of the electronic states", "method": {"name": "r²SCAN+rVV10, with Löwdin's projections of the states", "program": "our DFT code", "known_error": "In our tests on 61 crystals, our DFT code and VASP agreed within 0.05 eV on a centre and 1 point on a share nine times in ten, but another choice of orbitals often changes a share by 10 to 60% of itself, and typically moves a centre by 0.1 eV, or by 0.3 for an early metal's d and 0.7 for a metal's p."}, "notes": ["Our DFT code projects the states on free atoms' orbitals, made orthogonal by Löwdin's method, and our own script averages over energy, so counts and shares are approximate.", "A shell's centre is the mean energy of the middle 80% of its filled states, over all its element's atoms, and its marks are the means around their 10% and 90% points. Its count includes its share of the bonds, so a formally empty shell has one too.", "Energies are from the valence-band top, and states are counted down to −12 eV, or −17 for Cs 5p, Pa 6d and Cl 3p. A shell may have gaps between its marks, so its centre is a mean and needn't be a level. Weight in a distant band can pull a mark far out, and the centre too.", "In reality the 5f states of Pa are much changed by spin–orbit coupling and by correlation, which are left out, so their figures are only a rough guide.", "The shares of the highest filled and the lowest empty state are means over any states that are degenerate with them. Those within 0.3 eV can differ, since a flatter band nearby can outweigh that state.", "The rest of the states lies in shells that aren't named, such as most elements' outer s, or in no orbital, as between the atoms. Most metals' empty p shells aren't projected on, so their neighbours' counts and shares take in part of that weight.", "The empty d shell of Cs isn't projected on, so the other atoms' shares take in part of that weight.", "The d shell of Pa is wide enough to take in part of the neighbours' states, so its weight in the filled states can be too high.", "These states are calculated without spin–orbit coupling, which would split Cs 5p.", "The remaining notes are on the crystal's structure and ground state.", "Few compounds of Pa have been made, so a missing competing phase is likelier than usual.", "Where empty 5f levels set the gap, that in r²SCAN+rVV10 can be far narrower than a hybrid functional's, and we haven't tested it against measurement.", "With spin–orbit coupling a gap in r²SCAN+rVV10 is usually too narrow, so it needn't be nearer the real one than the gap without."], "caution": "The crystal's structure or ground state is in some doubt; see the notes after the results.", "structure": {"cell": {"a": 10.413}, "sites": [["Cs", "4a", 0, 0, 0], ["Pa", "4c", 0.25, 0.25, 0.25], ["Cl", "24g", 0.005, 0.25, 0.25]], "relaxed_in": "r²SCAN+rVV10", "starting_structure": "a calculated one, made by putting other elements into a structure from the Materials Project or the Crystallography Open Database and relaxing it with the learned potential PET-OMat"}, "values": {"filled_shells": {"Cs 5p": {"electrons_per_atom": 6.0, "centre_eV": -5.73, "lower_mark_eV": -5.8, "upper_mark_eV": -5.4}, "Pa 6d": {"electrons_per_atom": 2.5, "centre_eV": null, "lower_mark_eV": null, "upper_mark_eV": -1.6}, "Pa 5f": {"electrons_per_atom": 1.6, "centre_eV": -0.9, "lower_mark_eV": -1.2, "upper_mark_eV": -0.6}, "Cl 3p": {"electrons_per_atom": 5.3, "centre_eV": -1.12, "lower_mark_eV": -2.3, "upper_mark_eV": -0.2}}, "shares_within_0.3_eV_of_the_valence_band_top_percent": {"Cl 3p": 98, "Pa 5f": 1, "the rest": 1}, "shares_within_0.3_eV_of_the_conduction_band_bottom_percent": {"Pa 5f": 98, "Cl 3p": 1, "the rest": 1}, "shares_of_the_highest_filled_state_percent": {"Cl 3p": 100}, "shares_of_the_lowest_empty_state_percent": {"Pa 5f": 100}}, "ground_state": {"method": "r²SCAN+rVV10", "program": "our DFT code", "energy_above_hull_meV_per_atom": 36, "magnetic_order": "none"}, "notes_on_the_results": {"notes": ["Part of Pa 6d lies far down, among the s bands, which pull its lower mark down to −13.5 eV, and can pull its centre too, which comes out at −4.27 eV, so neither is given as a value.", "The highest energy at which Cs 5p holds most of the states is −5.59 eV, and the next band begins 2.80 eV above that.", "The remaining notes are on the crystal's structure and ground state.", "The crystal lies 36 meV per atom above another structure of this formula, one built by analogy with a form of CsTaCl₆, in space group C2/c."]}, "run_times": {"this_property": ["Our DFT code, r²SCAN+rVV10 single point with density of states (8 atoms, 4×4×4 k-mesh, 9×9×9 k-mesh for the density of states): 27 s on 16 vCPUs (Intel Xeon)."]}}